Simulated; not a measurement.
{"formula": "Ca3Cd4ZnO8", "space_group": "C2/m", "property": "refractive index and optical absorption", "method": {"name": "r²SCAN by independent particles, moved to HSE06's gap, without excitons, local fields, phonons or spin–orbit coupling", "program": "dft", "known_error": "In our tests on 54 crystals with direct gaps over 1.2 eV, it missed the refractive index measured below the gap by 3% on average, while Abbe numbers were about a quarter too high, and absorption near the edge was often only half the measured."}, "notes": ["The onsets share the error of HSE06's gap. In our tests on 31 oxides and halides of Zn, Cd, Ga, In, Ge, Sn or Sb, HSE06's gap was nearly always narrower than the measured one, by 0.55 eV on average.", "The remaining notes are on the crystal's structure and ground state.", "The gap of an oxide of Zn, Cd, In or tetravalent Sn in r²SCAN is often half the real one."], "structure": {"cell": {"a": 11.456, "b": 6.626, "c": 6.593, "beta": 124.48}, "sites": [["Ca", "2a", 0, 0, 0], ["Ca", "4f", 0.25, 0.25, 0.5], ["Cd", "2c", 0, 0, 0.5], ["Cd", "2d", 0, 0.5, 0.5], ["Cd", "4e", 0.25, 0.25, 0], ["Zn", "2b", 0, 0.5, 0], ["O", "4i", 0.2385, 0, 0.7384], ["O", "4i", 0.2478, 0, 0.2496], ["O", "8j", 0.0006, 0.2684, 0.2329]], "relaxed_in": "r²SCAN", "starting_structure": "a calculated one from the Alexandria database"}, "values": {"refractive_index_at_long_wavelengths": 2.06, "electronic_permittivity": 4.25, "refractive_index_at_589_nm": 2.13, "refractive_index_at_589_nm_by_polarisation": {"at 14° from a": 2.13, "along b": 2.13, "at 21° from c": 2.14}, "birefringence_at_long_wavelengths": 0.01, "birefringence_at_589_nm": 0.011, "abbe_number": null, "onset_of_direct_absorption_at_1_per_μm_eV": 3.15, "onset_above_band_gap_eV": 0.71, "onset_of_direct_absorption_at_10_per_μm_eV": 3.81, "direct_absorption_at_589_nm_per_μm": 0, "efficiency_of_an_ideal_solar_cell_0.5_μm_thick_by_direct_absorption_percent": 3.1}, "ground_state": {"method": "r²SCAN", "program": "dft", "energy_above_hull_meV_per_atom": 46, "magnetic_order": "none"}, "notes_on_the_results": {"notes": ["Every transition is moved up by 0.89 eV, which makes the least direct gap 2.44 eV, as in HSE06. That is also its band gap. The calculated cell is nearly 4 copies of a smaller one, whose bands it folds together, so the least direct gap here may be an indirect gap of that smaller cell.", "The transition across r²SCAN's least direct gap, at Γ in this cell's folded zone, is forbidden or nearly so: its Kane energy 2|p|²/m is under 0.01 eV. The first transition at that point whose mean Kane energy is 1 eV or more lies 0.87 eV higher.", "Direct absorption that is under 1 per μm, but can still matter in a thick piece, begins at the least direct gap of 2.44 eV.", "The polarisations' onsets lie close together: their spread, from where one reaches 1 per μm to where all do, is 0.04 eV.", "Up to 9 eV, the mean ε₂, smoothed by 0.1 eV, has a peak of 4.0 at 7.9 eV.", "The mean index rises by 0.0664 from 656 to 486 nm, for an Abbe number of 17.1, which doesn't count, since the crystal absorbs at or near those wavelengths.", "Sunlight (AM1.5G) offers 7.0 mA/cm² above the band gap of 2.44 eV, of which a film 500 nm thick on a mirror, with no reflection at its front, absorbs 1.6. With only the radiative loss of a perfect absorber with that gap, a film's efficiency would be 3.1%."]}, "run_times": {"this_property": ["HSE06 single point with band energies (16 atoms, 48 k-points, bands at 3 k-points): 31 s on 16 vCPUs (Intel Xeon).", "r²SCAN single point with independent-particle optics (16 atoms, 72 k-points, 36-point k-mesh for the optics, 146 bands, k·p interpolation between the k-points): 2.6 min on 4 vCPUs (Intel Xeon).", "r²SCAN single point with independent-particle optics (16 atoms, 72 k-points, 1 k-point for the optics, 38 empty bands): 36 s on 4 vCPUs (Intel Xeon).", "Together these used 21 vCPU-minutes."]}}